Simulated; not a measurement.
{"title": "GeF₂ leaving (*Si)GeHF₂, on Si(111), with one H on each top Si atom", "sort": "elimination of a divalent product", "process": "chemical etching, by neutral molecules or atoms in a vacuum, with no ions, light or solvent", "equation": "(*Si)GeHF₂ → *SiH + GeF₂(g)", "notation": "A star marks an atom that is bound to the rest of the solid, a dot a dangling bond, and (g) one molecule or atom in the gas.", "surface": "Si(111), with one H on each top Si atom. In place of one H, a further Ge atom with H, F and F was bound to the surface.", "series": [{"series": "A surface atom hands back one end group and leaves with two (the surface: Si(111), with one H on each top Si atom; the site: 1; the atom's end groups: HF₂; the atom's bonds to the solid: 1; the added atom: Ge)", "what_changes": "the group that moves", "here": "H"}, {"series": "A surface atom hands back one end group and leaves with two (the surface: Si(111), with one H on each top Si atom; the site: 1; the atom's bonds to the solid: 1; the added atom: Ge; the group that moves: H)", "what_changes": "the atom's end groups", "here": "HF₂"}], "method": {"slab": "The slab was cut from the bulk crystal, with 3 bilayers and an H-capped back. The lowest bilayer and its H are held. For this record DFT relaxed all but the 27 held atoms of the slab's 75 (GeSi₅₄H₁₈F₂), in a periodic cell of 11.53 by 11.53 Å at 120° (1.15 nm²) that is 25 Å high.", "dft": "Plane-wave PAW DFT, with a cutoff of 570 eV (around which the plane waves fade out), a 2×2 mesh of k-points shifted from Γ by 0.5 and 0.5 of a step, Gaussian smearing of 0.01 eV and a dipole correction. Each gas is one molecule in a box, at the same cutoff. Structures were converged on r²SCAN+rVV10's own forces, to 0.03 eV/Å unless a doubt says otherwise, by our optimiser, in which a learned potential only chooses the next point. Each energy is then a single point with a search for lower electronic states, magnetic ones included. The values in HSE06-D3(BJ), rev-vdW-DF2, RPBE and ωB97M-V are such single points on r²SCAN+rVV10's structures, and not those methods' own minima or saddles. RPBE has no dispersion term, so can put a state that dispersion binds, as it does a large adsorbed molecule, far too high.", "search": "Paths were searched with the potential PET-MAD (PET-MAD-S 1.6, learned from r²SCAN without spin), with D3(BJ) added. From 1 choice of reacting atoms it relaxed 112 poses with the bonds half made, tried to climb from 18 of them to saddles, and drove the bonds from 10 other starts, and found 15 paths, repeats included. 2 of the lowest paths were then tried in DFT. The record gives the lowest, preferring those without side reactions. Each saddle has a negative curvature in DFT, and was followed down on both sides. A lower path, or another reaction altogether, may exist. Beside those counts, a second search from 34 new starts, with another learned potential, offered DFT no further path. The lowest product was also sought by a second search, from new starts.", "clusters": "A value “on a cluster” is the slab's in ωB97M-V, plus the named method's less ωB97M-V's on H10F2GeSi4, which is cut from each structure around the reacting atoms, with H on its 9 cut bonds. A gas is its own cluster. Those runs are the DFT code's, all-electron and scalar-relativistic, with the functionals in x2c-TZVPPall with added diffuse functions, and with no counterpoise correction. CCSD(T) is on restricted Hartree–Fock orbitals, with a frozen core and frozen natural orbitals, in x2c-TZVPPall, and MP2 adds the step to x2c-QZVPPall with diffuse functions, without extrapolating. Whatever the cluster leaves out, such as most of a molecule's binding by dispersion, stays the hybrid's. As a test of the cut, the change from r²SCAN+rVV10 to ωB97M-V in the barrier differs by 0.05 eV between cluster and slab, or 2% of that value.", "zero_point_terms": "They are harmonic, from the vibrations of 8 atoms at and around the reacting bonds, with all the others held.", "warnings": "The optimiser's points go through the program's interface for dynamics, which can warn of a trajectory's energy whenever the search jumps to an unrelated structure. A real change of electronic state at a given structure shows against its single point, and is then listed as a doubt."}, "known_errors": ["Against seven measured activation energies of eliminations from silanes, halodisilanes and germanes in the gas, r²SCAN+rVV10 with zero-point terms was off by 0.18 eV on average (8%), and missed our mark on the changes between like reactions (0.28 eV off, or about 100% of their mean size). On those molecules ωB97M-V (7%) and CCSD(T) (5%) met our marks. Taking SiF₂, SiCl₂, GeCl₂ or GeBr₂ out of a whole dimer on a perfect (100) terrace needed about twice the energy that their measured desorption temperatures imply (2.1 eV or 93% more, for an assumed prefactor of 10¹⁴ per second), which missed our mark, so a real face probably loses them by another route.", "In a random 44 steps with a whole barrier, a harder search from another seed moved that by a mean 0.04 eV (3%), and lowered no highest saddle by over 0.05 eV, but in two it found only a barrier 0.3 or 0.5 eV (5 or 48%) higher. Of eight with a partial or stray path, it lowered one by 1.05 eV (75% of those barriers' mean). Of 11 with no barrier, it gave a saddle in one. ", "Energies are electronic ones, extrapolated to no smearing, with no zero-point, thermal or entropy terms and no spin–orbit coupling. They hold for this slab and coverage, and the slab's size wasn't varied for this case."], "reacting_bonds": {"mechanism_searched": "The reacting Ge atom hands H to the Si atom below it, and leaves.", "site_and_mechanism": "directly", "bonds_to_form": ["Si46–H73"], "bonds_to_break": ["Ge72–H73", "Ge72–Si46"]}, "outcome": "One saddle was found on the path.", "values": [{"quantity": "barrier", "definition": "The energy of the saddle less that of the surface before the step.", "eV": {"r²SCAN+rVV10": 1.87, "CCSD(T) on a cluster": 2.01, "HSE06-D3(BJ)": 1.92, "rev-vdW-DF2": 1.7, "RPBE": 1.73, "ωB97M-V": 1.97}, "agreement": "The slab's 4 methods with dispersion span 0.27 eV, or 14% of r²SCAN+rVV10's value.", "zero_point_term_to_add_eV": {"r²SCAN+rVV10": -0.06}}, {"quantity": "reverse barrier", "definition": "The energy of the saddle less that of the path's end.", "eV": {"r²SCAN+rVV10": 1.44, "CCSD(T) on a cluster": 1.6, "HSE06-D3(BJ)": 1.47, "rev-vdW-DF2": 1.54, "RPBE": 1.53, "ωB97M-V": 1.68}, "agreement": "The slab's 4 methods with dispersion span 0.24 eV, or 17% of r²SCAN+rVV10's value.", "zero_point_term_to_add_eV": {"r²SCAN+rVV10": -0.03}}, {"quantity": "reaction energy", "definition": "The energy of the products apart less that of the surface before the step. It's negative where the step releases energy. The surface after is the lowest of 2 relaxed forms.", "eV": {"r²SCAN+rVV10": 0.8, "CCSD(T) on a cluster": 0.66, "HSE06-D3(BJ)": 0.87, "rev-vdW-DF2": 0.46, "RPBE": 0.07, "ωB97M-V": 0.56}, "agreement": "The slab's 4 methods with dispersion agree on the sign, and span 0.41 eV, or 51% of r²SCAN+rVV10's value. RPBE, without dispersion, has the same sign as r²SCAN+rVV10.", "zero_point_term_to_add_eV": {"r²SCAN+rVV10": -0.05}}, {"quantity": "reaction energy before anything leaves", "definition": "The energy of the path's end less that of the surface before the step.", "eV": {"r²SCAN+rVV10": 0.43, "CCSD(T) on a cluster": 0.42, "HSE06-D3(BJ)": 0.45, "rev-vdW-DF2": 0.16, "RPBE": 0.2, "ωB97M-V": 0.3}, "agreement": "The slab's 4 methods with dispersion agree on the sign, and span 0.29 eV, or 67% of r²SCAN+rVV10's value. RPBE, without dispersion, has the same sign as r²SCAN+rVV10.", "zero_point_term_to_add_eV": {"r²SCAN+rVV10": -0.04}}, {"quantity": "desorption energy of what leaves", "definition": "The energy of the products apart less that of the path's end. It includes the surface's relaxation afterwards, and no barrier to it was searched for.", "eV": {"r²SCAN+rVV10": 0.37, "CCSD(T) on a cluster": 0.25, "HSE06-D3(BJ)": 0.42, "rev-vdW-DF2": 0.3, "RPBE": -0.13, "ωB97M-V": 0.26}, "agreement": "The slab's 4 methods with dispersion agree on the sign, and span 0.16 eV, or 43% of r²SCAN+rVV10's value. RPBE, without dispersion, has the opposite sign to r²SCAN+rVV10.", "zero_point_term_to_add_eV": {"r²SCAN+rVV10": -0.01}}], "rate_constants": {"about": "log₁₀ of rates in s⁻¹ over one saddle at one site, by harmonic transition-state theory. Each takes its method's energies, and r²SCAN+rVV10's quantum vibrations of the atoms that the zero-point terms cover, with those under 50 cm⁻¹ raised to that. The spread is that of the methods with dispersion. It isn't the whole error, since tunnelling, other paths, anharmonic motion and the other atoms' entropy are left out. None is given where a barrier is too low for the theory, or from a molecule that the method binds by under 3kT. They haven't been checked against measurements, and aren't rates of growth or etching.", "tables": [{"of": "From the surface before the step over the saddle.", "rates": [{"celsius": 25, "log10_per_second": {"r²SCAN+rVV10": -17.9, "CCSD(T) on a cluster": -20.4, "HSE06-D3(BJ)": -18.7, "rev-vdW-DF2": -15.1, "RPBE": -15.5, "ωB97M-V": -19.7}, "spread_in_decades": 5.3}, {"celsius": 250, "log10_per_second": {"r²SCAN+rVV10": -4.7, "CCSD(T) on a cluster": -6.1, "HSE06-D3(BJ)": -5.2, "rev-vdW-DF2": -3.1, "RPBE": -3.3, "ωB97M-V": -5.7}, "spread_in_decades": 3.0}, {"celsius": 600, "log10_per_second": {"r²SCAN+rVV10": 2.4, "CCSD(T) on a cluster": 1.5, "HSE06-D3(BJ)": 2.1, "rev-vdW-DF2": 3.3, "RPBE": 3.2, "ωB97M-V": 1.7}, "spread_in_decades": 1.8}]}, {"of": "Backwards from the path's end over the saddle.", "rates": [{"celsius": 25, "log10_per_second": {"r²SCAN+rVV10": -11.8, "CCSD(T) on a cluster": -14.4, "HSE06-D3(BJ)": -12.3, "rev-vdW-DF2": -13.4, "RPBE": null, "ωB97M-V": -15.8}, "spread_in_decades": 4.0}, {"celsius": 250, "log10_per_second": {"r²SCAN+rVV10": -1.5, "CCSD(T) on a cluster": -3.0, "HSE06-D3(BJ)": -1.8, "rev-vdW-DF2": -2.4, "RPBE": null, "ωB97M-V": -3.8}, "spread_in_decades": 2.3}, {"celsius": 600, "log10_per_second": {"r²SCAN+rVV10": 4.0, "CCSD(T) on a cluster": 3.1, "HSE06-D3(BJ)": 3.8, "rev-vdW-DF2": 3.4, "RPBE": null, "ωB97M-V": 2.6}, "spread_in_decades": 1.4}]}]}, "notes": ["A separate search over sites and conformers found no product of this equation alone that lies more than 0.05 eV below this path's."], "states": {"about": "All of these are r²SCAN+rVV10's, unless a key names another method. An atom's number is its place in the cell, and a bonded neighbour is any atom within about 1.3 times the sum of the covalent radii, which at a saddle can be a mere contact. Energies count from the surface before the step, with any arriving gas far away. An imaginary wavenumber is from DFT's curvature along a direction that the optimiser's model gave, so its size is a lower limit. Stiff vibrations are the harmonic ones above 1300 cm⁻¹, of the atoms around the reacting bonds alone. Bader's charges are left out where their basins were doubtful, and on a slab with covalent bonds between like atoms, where their signs can mislead. Löwdin's are on another scale, and are too positive by the electrons that their orbitals miss, as their mean shows. A slab's gap and edges are those of the whole thin slab at its k-points, surface states and underside included, so they aren't the material's own. Those points omit Γ, so they can overstate even the slab's gap, and serve only to compare states. Where a molecule has no bound empty level, its LUMO is a state of its box. The dipole is the whole cell's, and is positive where its positive end is on top.", "in_order": [{"state": "the surface before the step", "is": "a minimum", "energy_eV": 0.0, "lengths_Å": {"Si46–H73": 3.5, "Ge72–H73": 1.53, "Ge72–Si46": 2.37}, "stiff_vibrations_per_cm": [2119], "bonded_neighbours_Å": {"Si46": "Si37 2.34, Si43 2.34, Si45 2.35, Ge72 2.37", "Ge72": "H73 1.53, F75 1.74, F74 1.74, Si46 2.37", "H73": "Ge72 1.53"}, "loewdin_charges_e": {"Si46": 0.0, "Ge72": 1.16, "H73": -0.05, "mean of all atoms": 0.04}, "gap_eV": {"r²SCAN+rVV10": 1.42, "HSE06-D3(BJ)": 1.85}, "band_edges_from_the_vacuum_eV": {"r²SCAN+rVV10": {"highest_filled": -5.49, "lowest_empty": -4.07}, "HSE06-D3(BJ)": {"highest_filled": -5.74, "lowest_empty": -3.89}}, "dipole_e_Å": -0.28}, {"state": "the path's start", "is": "a minimum", "energy_eV": 0.0, "lengths_Å": {"Si46–H73": 3.49, "Ge72–H73": 1.53, "Ge72–Si46": 2.37}}, {"state": "the saddle", "is": "a saddle", "energy_eV": 1.87, "lengths_Å": {"Si46–H73": 1.93, "Ge72–H73": 1.74, "Ge72–Si46": 2.41}, "angles_deg": {"Ge72–H73–Si46": 82, "Ge72–Si46–H73": 45}, "imaginary_wavenumber_per_cm": 345, "stiff_vibrations_per_cm": [1423], "bonded_neighbours_Å": {"Si46": "Si45 2.34, Si43 2.35, Si37 2.37, Ge72 2.41", "Ge72": "H73 1.74, F75 1.74, F74 1.74, Si46 2.41", "H73": "Ge72 1.74"}, "loewdin_charges_e": {"Si46": 0.2, "Ge72": 0.97, "H73": -0.09, "mean of all atoms": 0.04}, "gap_eV": {"r²SCAN+rVV10": 1.4, "HSE06-D3(BJ)": 1.83}, "dipole_e_Å": -0.49}, {"state": "the path's end", "is": "a minimum", "energy_eV": 0.43, "lengths_Å": {"Si46–H73": 1.54, "Ge72–H73": 2.04, "Ge72–Si46": 3.46}, "stiff_vibrations_per_cm": [1870], "bonded_neighbours_Å": {"Si46": "H73 1.54, Si37 2.34, Si45 2.34, Si43 2.35", "Ge72": "F75 1.76, F74 1.76", "H73": "Si46 1.54"}, "loewdin_charges_e": {"Si46": 0.22, "Ge72": 0.98, "H73": -0.1, "mean of all atoms": 0.04}, "gap_eV": {"r²SCAN+rVV10": 1.42, "HSE06-D3(BJ)": 1.84}, "dipole_e_Å": -0.01}, {"state": "the surface after the step", "is": "a minimum", "lengths_Å": {"Si46–H73": 1.5}, "stiff_vibrations_per_cm": [2145], "bonded_neighbours_Å": {"Si46": "H73 1.50, Si37 2.35, Si45 2.35, Si43 2.35", "H73": "Si46 1.50"}, "loewdin_charges_e": {"Si46": 0.15, "H73": -0.05, "mean of all atoms": 0.04}, "gap_eV": {"r²SCAN+rVV10": 1.42, "HSE06-D3(BJ)": 1.85}, "band_edges_from_the_vacuum_eV": {"r²SCAN+rVV10": {"highest_filled": -5.04, "lowest_empty": -3.62}, "HSE06-D3(BJ)": {"highest_filled": -5.27, "lowest_empty": -3.43}}, "dipole_e_Å": 0.0}, {"state": "the leaving gas", "is": "a molecule of GeF₂", "bonded_neighbours_Å": {"Ge72": "F74 1.74, F75 1.74"}, "loewdin_charges_e": {"Ge72": 1.08, "mean of all atoms": 0.05}, "homo_lumo_gap_eV": {"r²SCAN+rVV10": 4.84, "HSE06-D3(BJ)": 5.73}}]}, "structures": {"about": "Positions in Å of the reacting groups and the atoms that hold them, with the vacuum along +z. The minima and saddles are r²SCAN+rVV10's. The slab is periodic in its plane, so two bonded atoms may be printed a cell apart.", "the path's start": "Si37 5.78 5.56 13.78; Si43 1.90 5.56 13.76; Si45 3.85 2.20 13.76; Si46 3.84 4.43 14.46; Ge72 3.86 4.44 16.83; H73 2.78 3.85 17.73; F74 5.35 3.69 17.34; F75 4.06 6.09 17.35", "the saddle": "Si37 5.76 5.54 13.75; Si43 1.88 5.57 13.76; Si45 3.84 2.16 13.77; Si46 3.79 4.40 14.45; Ge72 3.92 4.27 16.86; H73 2.60 3.78 15.84; F74 4.03 2.75 17.70; F75 2.95 5.23 17.94", "the path's end": "Si37 5.79 5.56 13.74; Si43 1.90 5.56 13.82; Si45 3.83 2.19 13.78; Si46 3.86 4.44 14.45; Ge72 3.12 4.39 17.82; H73 3.98 4.45 15.98; F74 2.01 3.16 17.23; F75 2.08 5.76 17.39"}, "run_times": ["relaxations with the learned potential PET-MAD and D3(BJ) (75 atoms): 39 s on 8 vCPUs (AMD EPYC).", "r²SCAN+rVV10 relaxation, with the learned potential PET-MAD choosing the steps, 8 runs (72 to 75 atoms): 30 to 63 s each on 16 vCPUs (AMD EPYC).", "r²SCAN+rVV10 single point, with a search for lower electronic states, 11 runs (72 to 75 atoms): 47 to 82 s each on 16 vCPUs (AMD EPYC, Intel Xeon).", "search for the step's paths with the learned potential PET-MAD and D3(BJ) (75 atoms): 713 s on 16 vCPUs (AMD EPYC).", "starts for a second search with the learned potential PET-MAD and D3(BJ) (75 atoms): 195 s on 8 vCPUs (Intel Xeon).", "searches for saddles and their ends with a learned potential, and not DFT (75 atoms): 42 s on one shared H100.", "r²SCAN+rVV10 search for saddles and their ends in the DFT code, with the learned potential PET-MAD choosing the steps (75 atoms): 517 s on 16 vCPUs (Intel Xeon).", "search for the lowest product with the learned potential PET-MAD and D3(BJ) (75 atoms): 148 s on 16 vCPUs (AMD EPYC).", "first guesses at the step's saddles with the learned potential PET-MAD and D3(BJ) (75 atoms): 294 s on 16 vCPUs (AMD EPYC).", "relaxations with a learned potential, and not DFT (72 atoms): 8 s on one shared H100.", "checks of the proposed structures with the learned potential PET-MAD and D3(BJ) (75 atoms): 22 s on 8 vCPUs (AMD EPYC).", "r²SCAN+rVV10 relaxation of a molecule in the DFT code, with the learned potential PET-MAD choosing the steps (3 atoms): 25 s on 8 vCPUs (AMD EPYC).", "r²SCAN+rVV10 single point of a molecule in the DFT code, with a search for lower electronic states (3 atoms): 18 s on 8 vCPUs (AMD EPYC).", "rev-vdW-DF2 single point of a molecule in the DFT code, with a search for lower electronic states (3 atoms): 21 s on 8 vCPUs (Intel Xeon).", "RPBE single point of a molecule in the DFT code, with a search for lower electronic states (3 atoms): 17 s on 8 vCPUs (Intel Xeon).", "HSE06-D3(BJ) single point of a molecule in the DFT code, with a search for lower electronic states (3 atoms): 31 s on 8 vCPUs (Intel Xeon).", "ωB97M-V single point of a molecule in the DFT code, with a search for lower electronic states (3 atoms): 66 s on 8 vCPUs (Intel Xeon).", "rev-vdW-DF2 single point, with a search for lower electronic states (75 atoms): 38 s on 16 vCPUs (AMD EPYC).", "RPBE single point, with a search for lower electronic states (75 atoms): 29 s on 16 vCPUs (AMD EPYC).", "HSE06-D3(BJ) single point, with a search for lower electronic states (75 atoms): 221 s on 16 vCPUs (AMD EPYC).", "ωB97M-V single point, with a search for lower electronic states (75 atoms): 37 s on one H200.", "rev-vdW-DF2 single points on 3 structures in the DFT code, with a search for lower electronic states (75 atoms): 144 s on 16 vCPUs (Intel Xeon).", "RPBE single points on 3 structures in the DFT code, with a search for lower electronic states (75 atoms): 85 s on 16 vCPUs (AMD EPYC).", "HSE06-D3(BJ) single points on 3 structures in the DFT code, with a search for lower electronic states (75 atoms): 746 s on 16 vCPUs (AMD EPYC).", "ωB97M-V single points on 3 structures in the DFT code, with a search for lower electronic states (75 atoms): 102 s on one H200.", "r²SCAN+rVV10 force constants by finite differences in the DFT code, 4 runs (72 to 75 atoms): 179 to 474 s each on 16 vCPUs (AMD EPYC, Intel Xeon).", "r²SCAN+rVV10 force constants by finite differences in the DFT code (3 atoms): 51 s on 8 vCPUs (AMD EPYC).", "single points of a molecule or a capped cluster in HSE06-D3(BJ), ωB97M-V, r²SCAN+rVV10, in a triple-zeta basis, in the DFT code, 5 runs (3 to 17 atoms): 10 to 80 s each on 8 vCPUs (Intel Xeon).", "CCSD(T) of a molecule or a capped cluster in a triple-zeta basis, with MP2 in a quadruple-zeta one, in the DFT code, 3 runs (17 atoms): 61 to 168 s each on 16 vCPUs (AMD EPYC 9755, Intel Xeon).", "CCSD(T) of a molecule or a capped cluster in a triple-zeta basis, with MP2 in a quadruple-zeta one, in the DFT code, 2 runs (3 to 14 atoms): 17 to 207 s each on 8 vCPUs (Intel Xeon)."]}